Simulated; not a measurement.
{"formula": "AgMgCrF6", "space_group": "P-31c", "property": "band gap and magnetic moments under pressure", "method": {"name": "r²SCAN+U (U = 1 eV on Cr), from cells of slightly less and more volume with the shape and atoms relaxed, at 0 K", "program": "dft", "known_error": "In our tests of r²SCAN on nine mostly stiff crystals without moments, the gap's dE/d ln V was on average 1.0 eV from the measured one and its dE/dP 7 meV per GPa, though a soft crystal's error per GPa can be many times that, and those tests say nothing of a magnet's slopes."}, "notes": ["The remaining notes are on the crystal's structure and ground state.", "In our tests on five chlorides and bromides, the gap in r²SCAN with a U was up to 1.5 eV too narrow. We have tested no fluoride, whose gap may be several eV too narrow.", "r²SCAN+U can choose the wrong magnetic order, or give one to a crystal that really has none."], "caution": "The crystal's structure or ground state is in some doubt; see the notes after the results.", "values": {"gap_slope_with_pressure_meV_per_GPa": -82.6, "gap_slope_with_log_volume_eV": 4.21, "least_direct_gap_slope_with_log_volume_eV": 4.13, "log_moment_slope_with_log_volume": 0.02, "hydrostatic_bulk_modulus_GPa": 50.9}, "structure": {"cell": {"a": 5.214, "c": 10.305}, "sites": [["Ag", "2b", 0, 0, 0], ["Mg", "2c", "1/3", "2/3", 0.25], ["Cr", "2d", "2/3", "1/3", 0.25], ["F", "12i", 0.0106, 0.3743, 0.6487]], "relaxed_in": "r²SCAN+U (U = 1 eV on Cr)", "starting_structure": "a calculated one from the Alexandria database"}, "ground_state": {"method": "r²SCAN+U", "program": "dft", "energy_above_hull_meV_per_atom": 32, "band_gap_eV": 3.28, "magnetic_order": "ferromagnetic", "kind_of_order_is_decided_in_this_method": false}, "notes_on_the_results": {"notes": ["With 2% less and more volume (steps of 0.02 in ln V), and the shape and atoms relaxed, in the same magnetic order, the pressure changes by +1.07 and −0.97 GPa, which is a bulk modulus of 50.9 GPa. Each 1% of volume changes a by 0.11% and c by 0.79%.", "The r²SCAN+U gap changes by −83 meV when squeezed and by +86 meV when stretched, so dE/d ln V is 4.21 eV and dE/dP is −82.6 meV per GPa.", "The least direct gap changes by −80 meV when squeezed and by +85 meV when stretched, so its dE/d ln V is 4.13 eV and its dE/dP is −81.1 meV per GPa.", "The integral of the spin density's size, which is 0.35 μB per atom, changes by −0.04% when squeezed and by +0.04% when stretched, so d ln m/d ln V is 0.02. The net moment doesn't change.", "The remaining notes are on the crystal's structure and ground state.", "The magnetic order is undecided, since the lowest states are too close to rank with confidence.", "The gap depends on the order: in r²SCAN+U and on the same k-points, another state, with opposed spins and no net moment, has a gap that is 0.12 eV wider."]}, "run_times": {"this_property": ["r²SCAN+U relaxation in a fixed cell, 5 runs (18 atoms, 196 k-points, spin-polarised): from 10 s (1 step) to 25 s (4 steps) on 16 vCPUs (AMD EPYC), summing to 79 s.", "r²SCAN+U single point with band energies, 3 runs (18 atoms, 196 k-points, spin-polarised): from 13 s to 14 s (both of those: bands at 33 k-points) on 16 vCPUs (AMD EPYC), summing to 41 s.", "Together these used 32 vCPU-minutes."]}}